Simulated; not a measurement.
{"formula": "PtF4", "space_group": "Fdd2", "property": "surface energy and band edges", "of": {"face": "(0 1 0)", "terminations": ["half a plane of F, with 2 F at 0.72 Å beneath it as cut", "half a plane of F, with Pt at 0.82 Å beneath it as cut"]}, "method": {"name": "r²SCAN on a slab", "program": "dft"}, "notes": ["The cut leaves half of one plane on each side, and a face that ends in a whole plane can have very different values.", "The cut breaks 7.5 Pt–F (1.97 to 2.04 Å) bonds per nm², for the two new faces together.", "The slab's two sides differ, so its energy and stress are their means, and any pair of numbers is in the order of the terminations.", "The slab is bare and stoichiometric. A learned potential (PET-OMat) chose its cut.", "The values leave out spin–orbit coupling.", "The remaining notes are on the crystal's structure and ground state.", "In our tests on compounds of Rh, Ir, Pd, Pt or Au with oxygen or a halogen, the gap in r²SCAN was typically 30 to 50% narrower than HSE06's, which may itself be too wide.", "With spin–orbit coupling a gap in r²SCAN is usually too narrow, so it needn't be nearer the real one than the gap without."], "caution": "Some of these results are doubtful; see the notes after them.", "structure": {"cell": {"a": 9.289, "b": 9.564, "c": 5.739}, "sites": [["Pt", "8a", 0, 0, 0], ["F", "16b", 0.1181, 0.0858, 0.7768], ["F", "16b", 0.1199, 0.0878, 0.2601]], "relaxed_in": "r²SCAN", "starting_structure": "a measured one from the Crystallography Open Database", "slab": {"atoms": 50, "thickness_A": 23.9, "surface_cell": {"a": 5.46, "b": 5.46, "gamma": 116.6}}}, "values": {"mean_surface_energy_J_per_m2": null, "ionisation_energy_eV": null, "electron_affinity_eV": null}, "ground_state": {"method": "r²SCAN", "program": "dft", "energy_above_hull_meV_per_atom": 0, "magnetic_order": "none"}, "notes_on_the_results": {"notes": ["As cut, the slab has an electric field inside, from a polar cut or from charge that passes between its sides, and it wasn't relaxed. Another termination of this face needn't have one. Such a field tilts a slab's levels, and makes its energy depend on its thickness. So its figures are unreliable, and none is given as a value."], "on_the_method": {"known_error": "None applies, since it gives no value."}}, "run_times": {"this_property": ["The learned potential PET-OMat, first guess at the structure, which DFT may not use (10 atoms): 9 s on 4 vCPUs (Intel Xeon).", "The learned potential PET-OMat, screening and relaxations of candidate slabs, 6 runs (at most 128 atoms): from 69 s (1 face) to 12 min (13 faces) on 16 vCPUs, summing to 23 min.", "r²SCAN single point, 24 runs: from 20 s (60 atoms, 6 k-points, cell with vacuum) to 8.7 min (100 atoms, 63 k-points, cell with vacuum) on 16 vCPUs (AMD EPYC), summing to 46 min.", "r²SCAN single point, 8 runs: from 9 s (10 atoms, 96 k-points) to 44 s (20 atoms, 160 k-points) on 4 vCPUs (AMD EPYC), summing to 2.5 min.", "r²SCAN relaxation in a fixed cell, 2 runs (cell with vacuum): 42 s (60 atoms, 6 k-points, 7 steps) and 3.2 min (100 atoms, 12 k-points, 8 steps) on 16 vCPUs (AMD EPYC).", "r²SCAN single point with band energies (100 atoms, 20 k-points, bands at 22 k-points, cell with vacuum): 3.9 min on 16 vCPUs (AMD EPYC).", "r²SCAN single point with band energies, 2 runs (10 atoms, bands at 1 k-point): 8 s (4×4×4 k-mesh) and 9 s (105 k-points) on 4 vCPUs (AMD EPYC).", "HSE06 single point with band energies (10 atoms, 105 k-points, bands at 3 k-points): 31 s on 16 vCPUs (AMD EPYC).", "HSE06 single point (60 atoms, 6 k-points, cell with vacuum): 25 min on 16 vCPUs (AMD EPYC).", "Together these used 28 vCPU-hours.", "These runs were for 8 cuts of its faces together."]}}